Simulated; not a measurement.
{"formula": "AgPt2Se4", "space_group": "P2/m", "property": "spin–orbit splittings at the band edges", "method": {"name": "r²SCAN with spin–orbit coupling", "program": "dft", "known_error": "In our tests on 11 semiconductors with no atom heavier than tellurium, r²SCAN's split-off energies were typically 5% under the measured ones (in Carrier and Wei, arXiv:cond-mat/0403409), while its gaps are usually too narrow, and its spin splittings have had only one test against measurement (Sakano et al., arXiv:1205.3005)."}, "notes": ["The bands, and so the gap, were made self-consistent with spin–orbit coupling, with no atom moved.", "The crystal has an inversion, which with time reversal keeps every level twofold, so no band's spins are split.", "Coordinates of k are in the reciprocal axes of the conventional cell.", "The remaining notes are on the crystal's structure and ground state.", "r²SCAN puts Cu's and Ag's filled d levels too high, so such a compound's gap is typically 0.6 to 1.1 eV too narrow, and can close."], "structure": {"cell": {"a": 6.568, "b": 7.5, "c": 7.164, "beta": 117.54}, "sites": [["Ag", "2m", 0.2319, 0, 0.4165], ["Pt", "1b", 0, 0.5, 0], ["Pt", "1h", 0.5, 0.5, 0.5], ["Pt", "2j", 0.5, 0.2556, 0], ["Se", "2m", 0.2475, 0, 0.7858], ["Se", "2n", 0.2268, 0.5, 0.7938], ["Se", "4o", 0.3003, 0.2781, 0.2257]], "relaxed_in": "r²SCAN", "starting_structure": "a calculated one, made by putting other elements into a structure from the Materials Project or the Crystallography Open Database and relaxing it with the learned potential PET-OMat"}, "values": {"r²SCAN_gap_without_the_coupling_eV": 0.19, "r²SCAN_gap_with_the_coupling_eV": 0.22, "valence_top_at": "zone-boundary point k = (0, 0.5, 0)", "conduction_bottom_at": "near k = (0.29, 0.5, 0.25)", "valence_spin_splitting_meV": 0, "valence_spin_splitting_coefficient_α_eV_Å": 0, "conduction_spin_splitting_meV": 0, "conduction_spin_splitting_coefficient_α_eV_Å": 0}, "ground_state": {"method": "r²SCAN", "program": "dft", "energy_above_hull_meV_per_atom": 21, "magnetic_order": "none"}, "notes_on_the_results": {"notes": ["Without the coupling, neither edge is a threefold level that lies clear of the other bands, so no split-off energy is given."]}, "run_times": {"this_property": ["r²SCAN+SOC single point with band energies (14 atoms, 48 k-points, with a search for the band edges over many further k-points): 24 s on 16 vCPUs (AMD EPYC)."]}}